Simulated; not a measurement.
{"formula": "Ta9O21(PO4)", "space_group": "I-4", "property": "piezoelectric response", "method": {"name": "r²SCAN, from the Berry phases and stresses of strained cells, the Born charges and the vibrations at Γ, at 0 K", "program": "dft", "known_error": "In our tests of r²SCAN on three crystals like wurtzite, d₃₃ was 2 to 20% from the measured one, and a soft crystal's coefficients, or those whose electrons' and atoms' parts largely cancel, can be much further off."}, "notes": ["The coefficients are the independent ones of one domain, in Voigt's notation, with x along a and y in the plane of a and b. e is for a held strain, and d for a free crystal. Both change sign in the inverted crystal.", "The values leave out spin–orbit coupling.", "The remaining notes are on the crystal's structure and ground state.", "In a wide-gap oxide of Ti, V, Nb, Ta, Mo or W, the gap in r²SCAN is typically 0 to 15% below the measured edge of absorption, by our tests."], "caution": "Some of these results are doubtful; see the notes after them.", "values": {"largest_longitudinal_e_C_per_m2": null, "largest_longitudinal_d_pC_per_N": null, "largest_shear_d_pC_per_N": null, "size_of_hydrostatic_d_pC_per_N": null, "largest_longitudinal_g_mV_m_per_N": null, "largest_thickness_coupling_k2_percent": null, "largest_shear_thickness_coupling_k2_percent": null, "largest_clamped_film_e31f_C_per_m2": null, "largest_harvesting_figure_GPa": null, "e_C_per_m2": null, "d_pC_per_N": null}, "structure": {"cell": {"a": 15.613, "c": 3.832}, "sites": [["Ta", "2a", 0, 0, 0], ["Ta", "8g", 0.1067, 0.2198, 0.9915], ["Ta", "8g", 0.1151, 0.6724, 0.0025], ["P", "2c", 0, 0.5, 0.25], ["O", "2b", 0, 0, 0.5], ["O", "8g", 0.0097, 0.7211, 0.9921], ["O", "8g", 0.0525, 0.4359, 0.468], ["O", "8g", 0.054, 0.1154, 0.9969], ["O", "8g", 0.1135, 0.2531, 0.4904], ["O", "8g", 0.1446, 0.6556, 0.5109], ["O", "8g", 0.1757, 0.78, 0.0175]], "relaxed_in": "r²SCAN", "starting_structure": "a calculated one from the Materials Project"}, "ground_state": {"method": "r²SCAN", "program": "dft", "energy_above_hull_meV_per_atom": 0, "magnetic_order": "none"}, "notes_on_the_results": {"notes": ["The numbers that follow are only as calculated, and are too unsure to count as results. A small error in the forces would change the coefficients e by more than a quarter, mostly through the vibration at 15 cm⁻¹. That vibration's kinetic energy is 97% Ta.", "Piezoelectric stress coefficients, with x along a and y in the plane of a and b: e₁₄ = 0.03, e₁₅ = −0.02, e₃₁ = 0.26 and e₃₆ = −0.33 C/m². Strain coefficients, for a free crystal, as calculated but too unsure to count: d₁₄ = 0.5, d₁₅ = −0.4, d₃₁ = 0.6 and d₃₆ = −1.5 pC/N.", "Elastic constants, with the atoms free and no field: C₁₁ = 345, C₁₂ = 109, C₁₃ = 127, C₃₃ = 388, C₄₄ = 57.3, C₆₆ = 159 and C₁₆ = −76.5 GPa.", "The longitudinal e is largest in size along (x, y, z) = (0.36, 0.73, 0.58), at −0.13 C/m². Of that, 0.00 comes from the electrons with the atoms held, and −0.13 from the atoms' shifts, to which the vibration at 15 cm⁻¹ (97% Ta, by kinetic energy) gives −0.36.", "A plate's most nearly longitudinal thickness vibration has a coupling k² of under 0.1%, however the plate is cut. A shear thickness vibration's k² is under 0.1% in any cut.", "A clamped film's transverse coefficient e₃₁,f is too unsure to count as a result, since a small error in the forces would change it by more than a quarter.", "The strain coefficients d are too unsure to count one by one, since together they would change by more than a quarter with C₁₁, C₂₂, … C₆₆ each 1 GPa stiffer and the vibrations stiffer by their likely error. Most of that change comes from the vibrations, the lowest of which is at 15 cm⁻¹. So stiffened, the largest shear coefficient would be 0.6 pC/N. The largest longitudinal d is less sensitive, and is 0.1 pC/N in size, with the field along (x, y, z) = (0.31, 0.76, 0.58). A plate's largest voltage coefficient g is less sensitive, and is 0.3 mV m/N in size, with the field along (x, y, z) = (0.35, 0.86, 0.36). The crystal isn't polar, so an equal pressure on all sides gives no polarisation.", "Those oversensitive figures came out as follows: e₃₁,f 0.42 C/m², e₃₁,f²/ε 0.1 GPa and the largest shear coefficient 1.9 pC/N.", "The lowest vibration at Γ, at 15 cm⁻¹, is too near zero to tell whether the crystal would distort."]}, "run_times": {"this_property": ["r²SCAN DFPT Γ-point phonons, permittivity and Born charges with their ground state (35 atoms, 24 k-points, further k-points of its own for the field's response): 88 s on 16 vCPUs (AMD EPYC).", "r²SCAN DFPT Γ-point phonons with their ground state (35 atoms, 80 k-points): 3.0 min on 16 vCPUs (AMD EPYC).", "r²SCAN single point with Berry-phase polarisation, 5 runs (35 atoms, 7×7×7 k-mesh): 30 s to 3.0 min each on 16 vCPUs, summing to 8.2 min.", "Together these used 3.4 vCPU-hours."]}}